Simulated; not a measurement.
{"formula": "NaSr3NbO6", "space_group": "R-3c", "property": "effective masses", "method": {"name": "r²SCAN without spin–orbit coupling or phonons, as the bare bands' conductivity masses, averaged over each edge's carriers at 300 K", "program": "The DFT code and BoltzTraP2 26.3.1", "known_error": "We have no test on bands as narrow as its holes', whose masses depend strongly on the functional, and whose real carriers often hop as small polarons, while in our tests the electrons' masses of 12 semiconductors were 8% off HSE06's."}, "notes": ["A carrier's mass is the harmonic mean over directions.", "The distance to the next band is the least at one k-point, among the states within 0.1 eV of the edge.", "Coordinates of k are in the reciprocal axes of the conventional cell.", "The remaining notes are on the crystal's structure and ground state.", "In a wide-gap oxide of Ti, V, Nb, Ta, Mo or W, the gap in r²SCAN is typically 0 to 15% below the measured edge of absorption, by our tests."], "caution": "Some of these results are doubtful; see the notes after them.", "values": {"electron_mass_mₑ": 1.7, "electron_masses_by_direction_mₑ": {"in the ab plane": 2.0, "along c": 1.2}, "electron_density_of_states_mass_mₑ": 4.2, "effective_density_of_conduction_states_at_300_K_per_cm3": 2.2e+20, "conduction_bottom_at": "zone-boundary point k = (0.5, 0.5, 0)", "distance_to_the_next_conduction_band_eV": 0.0, "hole_mass_mₑ": 4.0, "hole_masses_by_direction_mₑ": {"in the ab plane": 4.3, "along c": 3.4}, "hole_density_of_states_mass_mₑ": 8.1, "effective_density_of_valence_states_at_300_K_per_cm3": 5.8e+20, "valence_top_at": "zone-boundary point k = (0.5, 0.5, 0)", "distance_to_the_next_valence_band_eV": 0.0}, "structure": {"cell": {"a": 9.781, "c": 11.579}, "sites": [["Na", "6a", 0, 0, 0.25], ["Sr", "18e", 0.3522, 0, 0.25], ["Nb", "6b", 0, 0, 0], ["O", "36f", 0.0256, 0.1792, 0.4004]], "relaxed_in": "r²SCAN", "starting_structure": "a calculated one from the Materials Project"}, "ground_state": {"method": "r²SCAN", "program": "dft", "energy_above_hull_meV_per_atom": 0, "magnetic_order": "none"}, "notes_on_the_results": {"notes": ["With spin–orbit coupling the conduction bottom is at Γ, so the electrons' masses may differ from these."]}, "run_times": {"this_property": ["r²SCAN single point with band energies, 5 runs (22 atoms, 32 k-points): from 7 s (bands at 28 k-points) to 48 s (bands at 320 k-points) on 16 vCPUs (AMD EPYC), summing to 2.2 min.", "BoltzTraP2, band interpolation and Boltzmann transport (22 atoms, 14 bands, 421 irreducible k-points): 6 s on 4 vCPUs (AMD EPYC).", "Together these used 35 vCPU-minutes."]}}